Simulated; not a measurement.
{"formula": "MnAl2Te4", "space_group": "I-42m", "property": "electric field gradients and quadrupole couplings", "method": {"name": "r²SCAN+rVV10", "program": "dft", "known_error": "In our tests on 74 crystals, none a known magnet or with a U, 83 quadrupole couplings lay typically 10% from the measured ones, but small ones can be far off, and in four salts with nearly degenerate d orbitals Fe's Mössbauer splittings were mostly 1.6 to 3 times too large."}, "notes": ["The gradients are for atoms at rest. Vzz is the tensor's principal value of largest size. A coupling is the size of eQVzz/h, for the isotope's tabulated quadrupole moment Q (Stone, IAEA, INDC(NDS)-0833, 2021).", "Spin–orbit coupling is left out, which can move the gradients at and beside Te. In our tests it moved some heavy elements' by next to nothing, and Bi's in Bi₂Se₃ by over half.", "The gradients are those of the magnetic state, whose order, uneven filling of the orbitals or slight distortion can give a site a gradient or an asymmetry that the structure's symmetry forbids. Where it makes a site's atoms differ, the largest is given. An NQR line leaves out the hyperfine field of that order, which would split it.", "The remaining notes are on the crystal's structure and ground state.", "A real form can lie above another if it is made at high pressure or temperature. DFT can also misrank two forms, as r²SCAN puts rutile above anatase, and hcp Co above bcc.", "Without a U, the gap in r²SCAN+rVV10 of a compound with moments on an open d shell can be several times too narrow.", "With spin–orbit coupling a gap in r²SCAN+rVV10 is usually too narrow, so it needn't be nearer the real one than the gap without.", "r²SCAN+rVV10 can choose the wrong magnetic order, or give one to a crystal that really has none."], "caution": "The crystal's structure or ground state is in some doubt; see the notes after the results.", "structure": {"cell": {"a": 5.929, "c": 12.43}, "sites": [["Mn", "2a", 0, 0, 0], ["Al", "4d", 0, 0.5, 0.25], ["Te", "8i", 0.2305, 0.2305, 0.3784]], "relaxed_in": "r²SCAN+rVV10", "starting_structure": "a calculated one from the Materials Project"}, "values": {"sites": {"Mn": {"Vzz_1e21_V_per_m2": -1.22, "asymmetry": 0.01, "isotope": "55Mn", "quadrupole_coupling_size_MHz": 9.71, "highest_NQR_line_MHz": 2.91}, "Al": {"Vzz_1e21_V_per_m2": 0.043, "asymmetry": 0.11, "Vzz_axis": "along c", "isotope": "27Al", "quadrupole_coupling_size_MHz": 0.151, "highest_NQR_line_MHz": 0.045}, "Te": {"Vzz_1e21_V_per_m2": -27.1, "asymmetry": 0.6}}}, "ground_state": {"method": "r²SCAN+rVV10", "program": "dft", "energy_above_hull_meV_per_atom": 10, "magnetic_order": "antiferromagnetic"}, "notes_on_the_results": {"notes": ["By Löwdin's projections, Al's p orbital along the axis of Vzz holds 0.60 electrons, and the two across it 0.61 each on average. These counts move charge from anions to cations, so they compare only between sites with like neighbours, and to about 0.03 electron. So small an imbalance says little about the gradient.", "The remaining notes are on the crystal's structure and ground state.", "The crystal lies 10 meV per atom above another structure of this formula, one built by analogy with a form of MnIn₂Te₄, in space group I-4."]}, "run_times": {"this_property": ["r²SCAN+rVV10 single point with electric field gradients (14 atoms, 128 k-points, spin-polarised): 31 s on 16 vCPUs (AMD EPYC).", "r²SCAN+rVV10 single point (14 atoms, 128 k-points, spin-polarised): 37 s on 16 vCPUs (AMD EPYC).", "Together these used 18 vCPU-minutes."]}}